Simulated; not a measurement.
{"formula": "Pd6AuBi2", "space_group": "C2/m", "property": "plasma frequency and Fermi velocity", "method": {"name": "r²SCAN", "program": "The DFT code and BoltzTraP2 26.3.1", "known_error": "In our tests on 28 metals, its plasma frequencies missed the measured ones by 13% in the median and were mostly too high, most of all in the magnets Fe and FeSn, at 1.7 and 2.6 times the measured."}, "notes": ["BoltzTraP2 interpolated the bands from 2684 irreducible k-points. The sums over the Fermi surface are at 300 K, without spin–orbit coupling. The plasma frequency is Drude's, unscreened. All electrons are taken to have one mean free path λ, which isn't calculated. Correlations that make electrons heavier are left out."], "structure": {"cell": {"a": 8.815, "b": 4.277, "c": 8.56, "beta": 103}, "sites": [["Pd", "4i", 0.0084, 0, 0.3358], ["Pd", "4i", 0.3398, 0, 0.103], ["Pd", "4i", 0.3421, 0, 0.4428], ["Au", "2a", 0, 0, 0], ["Bi", "4i", 0.3153, 0, 0.7568]], "relaxed_in": "r²SCAN", "starting_structure": "a calculated one from the Alexandria database"}, "values": {"plasma_frequency_eV": 4.46, "rms_fermi_velocity_1e5_m_per_s": 6.03, "resistivity_times_mean_free_path_1e-16_ohm_m2": 15.8, "lowest_plasma_frequency_eV": 3.71, "highest_plasma_frequency_eV": 5.2, "resistivity_times_mean_free_path_along_best_axis_1e-16_ohm_m2": 12.2, "resistivity_times_mean_free_path_along_worst_axis_1e-16_ohm_m2": 22.4}, "ground_state": {"method": "r²SCAN", "program": "dft", "energy_above_hull_meV_per_atom": 22, "magnetic_order": "none"}, "notes_on_the_results": {"notes": ["The plasma frequency is 5.20 eV at 10° from a, 4.35 along b and 3.71 at 10° from the normal to the ab plane, with a root mean square of 4.46. On their own k-mesh, these sums have 0.37 states per eV and atom at the Fermi level.", "The resistivity times λ is 12.2 × 10⁻¹⁶ Ω m² at 11° from a, 15.7 along b and 22.4 at 11° from the normal to the ab plane, with a harmonic mean of 15.8."]}, "run_times": {"this_property": ["r²SCAN single point with band energies, 9 runs (9 atoms, 300 k-points): from 12 s (bands at 163 k-points) to 29 s (bands at 895 k-points) on 16 vCPUs, summing to 2.9 min.", "BoltzTraP2, band interpolation and Boltzmann transport, 4 runs (9 atoms, 5 bands): from 6 s (163 irreducible k-points) to 32 s (2,684 irreducible k-points) on 4 vCPUs (AMD EPYC), summing to 55 s.", "Together these used 50 vCPU-minutes."]}}